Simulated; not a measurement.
{"material": "amorphous Fe₇₁Co₁₈Nb₁₁", "nominal_atomic_percent": {"Co": 18.0, "Fe": 71.0, "Nb": 11.0}, "how_its_cells_were_made": "The learned potential PET-OMat-S 1.0 cooled 4 melts of about 100 atoms (starting temperature 1600 to 1900 K) at 13 to 130 K/ps, with its pressure corrected to DFT's, to 45% of their starting temperature, and then to 300 K in a few ps. VASP, in r²SCAN at one k-point, with collinear spin from a ferromagnetic start, then relaxed each glass's atoms and volume at 0 K. So fast a quench leaves more disorder than a real glass has, and the composition may really crystallise or unmix.", "cell": "Number 3 of 4. One cell's values scatter about the glass's.", "atoms_in_the_cell": {"Co": 17, "Fe": 69, "Nb": 11}, "structure": {"method": "A learned potential's quench, relaxed in r²SCAN by VASP.", "cubic_cell_side_angstrom": 10.681, "positions_angstrom": {"Co": [[6.27, 10.3, 10.49], [5.57, 10.48, 5.7], [7.33, 3.76, 10.19], [7.03, 5.97, 2.8], [3.44, 5.72, 5.15], [2.17, 10.2, 0.38], [2.23, 10.03, 3.58], [5.78, 0.7, 8.02], [6.12, 0.61, 3.25], [0.76, 8.93, 5.25], [4.57, 2.56, 2.25], [4.77, 7.11, 3.44], [8.85, 0.27, 0.26], [0.41, 1.06, 0.37], [7.72, 6.19, 0.54], [7.39, 5.44, 8.65], [6.86, 8.65, 4.23]], "Fe": [[9.65, 8.33, 7.12], [9.89, 0.88, 8.8], [7.44, 1.49, 9.46], [8.32, 8.73, 0.33], [9.25, 1.81, 2.58], [10.42, 0.27, 3.98], [3.66, 6.81, 9.36], [10.63, 9.34, 9.7], [2.95, 7.66, 6.99], [6.05, 3.24, 8.0], [1.71, 0.78, 8.76], [0.85, 5.23, 4.13], [9.24, 9.02, 4.51], [2.62, 9.08, 8.97], [0.75, 4.71, 8.07], [3.25, 8.47, 2.12], [0.76, 2.99, 9.71], [0.56, 2.33, 7.24], [5.22, 5.99, 7.35], [5.23, 4.96, 9.69], [4.31, 8.78, 10.64], [4.0, 0.4, 9.47], [7.51, 4.38, 6.27], [6.18, 5.85, 4.99], [0.5, 7.63, 3.28], [0.82, 7.15, 8.72], [5.95, 4.27, 1.27], [1.69, 5.36, 10.31], [8.36, 4.03, 1.65], [9.89, 5.76, 2.26], [7.92, 0.42, 4.68], [4.7, 3.86, 5.83], [6.16, 2.01, 5.76], [3.3, 9.9, 6.21], [2.1, 3.82, 5.98], [2.72, 7.84, 4.53], [2.91, 5.43, 7.61], [0.46, 2.78, 4.23], [7.97, 9.67, 8.76], [7.31, 7.19, 7.09], [8.89, 7.35, 9.23], [5.17, 2.37, 10.35], [7.51, 9.42, 6.39], [9.11, 4.21, 3.87], [0.88, 6.57, 6.2], [10.36, 7.22, 0.51], [3.85, 1.57, 6.93], [5.05, 7.93, 5.7], [4.71, 6.4, 1.01], [6.34, 7.4, 9.72], [9.11, 2.3, 5.38], [8.69, 7.76, 2.48], [9.74, 5.08, 10.1], [9.29, 2.55, 0.06], [1.96, 7.78, 0.27], [9.42, 5.93, 7.48], [1.02, 9.55, 7.42], [4.55, 9.54, 3.85], [3.46, 4.13, 0.84], [2.67, 1.92, 0.35], [9.85, 0.05, 6.42], [1.67, 1.34, 2.5], [4.03, 1.42, 4.33], [7.88, 1.18, 7.13], [8.04, 10.23, 2.39], [4.66, 4.81, 3.22], [2.7, 3.46, 3.54], [6.97, 1.78, 1.26], [10.27, 4.32, 5.97]], "Nb": [[4.3, 0.24, 1.55], [9.02, 3.35, 8.16], [1.66, 0.99, 5.49], [3.17, 3.26, 8.72], [10.67, 9.64, 1.78], [8.97, 6.57, 4.89], [6.76, 3.21, 3.69], [5.18, 8.91, 8.09], [0.52, 3.65, 1.66], [6.17, 8.43, 1.75], [2.31, 6.02, 2.29]]}}, "density": {"method": "The volume that VASP's r²SCAN gave after the learned potential's quench.", "known_error": "Against 31 measured amorphous metals it was 3% high on average, and its root-mean-square error in a change was 9%.", "g_per_cm3": 8.01}}